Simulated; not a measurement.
{"formula": "K2TeCl6", "space_group": "Fm-3m", "property": "effective masses", "method": {"name": "r²SCAN+rVV10 without spin–orbit coupling or phonons, as the bare bands' conductivity masses, averaged over each edge's carriers at 300 K", "program": "The DFT code and BoltzTraP2 26.3.1", "known_error": "In our tests against HSE06 with spin–orbit coupling, r²SCAN's mean masses were 8% off for the electrons of 12 semiconductors and 13% off for the holes of nine, which were mostly too light."}, "notes": ["The distance to the next band is the least at one k-point, among the states within 0.1 eV of the edge.", "Spin–orbit coupling on its heavy atoms can change the masses markedly.", "The remaining notes are on the crystal's structure and ground state.", "A real form can lie above another if it is made at high pressure or temperature. DFT can also misrank two forms, as r²SCAN puts rutile above anatase, and hcp Co above bcc.", "The gap of a halide in r²SCAN+rVV10 is typically 25 to 35% too narrow, by our tests."], "values": {"electron_mass_mₑ": 0.55, "electron_density_of_states_mass_mₑ": 1.4, "effective_density_of_conduction_states_at_300_K_per_cm3": 4.1e+19, "conduction_bottom_at": "L", "distance_to_the_next_conduction_band_eV": 0.98, "hole_mass_mₑ": 1.8, "hole_density_of_states_mass_mₑ": 8.6, "effective_density_of_valence_states_at_300_K_per_cm3": 6.3e+20, "valence_top_at": "W", "distance_to_the_next_valence_band_eV": 1.02}, "structure": {"cell": {"a": 10.033}, "sites": [["K", "8c", 0.25, 0.25, 0.25], ["Te", "4a", 0, 0, 0], ["Cl", "24e", 0.2528, 0, 0]], "relaxed_in": "r²SCAN+rVV10", "starting_structure": "a calculated one from the Materials Project"}, "ground_state": {"method": "r²SCAN+rVV10", "program": "dft", "energy_above_hull_meV_per_atom": 15, "magnetic_order": "none"}, "notes_on_the_results": {"notes": ["The remaining notes are on the crystal's structure and ground state.", "The crystal lies 15 meV per atom above another structure of this formula, one built by analogy with a form of K₂TeBr₆, in space group P2_1/c."]}, "run_times": {"this_property": ["r²SCAN+rVV10 single point with band energies, 2 runs (9 atoms, 4×4×4 k-mesh): 7 s (bands at 16 k-points) and 8 s (bands at 8 k-points) on 4 vCPUs (AMD EPYC).", "r²SCAN+rVV10 single point with band energies, 4 runs (9 atoms, 4×4×4 k-mesh): from 9 s to 14 s (both of those: bands at 320 k-points) on 16 vCPUs (AMD EPYC), summing to 45 s.", "BoltzTraP2, band interpolation and Boltzmann transport (9 atoms, 4 bands, 309 irreducible k-points): 6 s on 4 vCPUs (AMD EPYC).", "Together these used 13 vCPU-minutes."]}}